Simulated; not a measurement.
{"formula": "Co3InSnS2", "space_group": "R-3m", "property": "refractive index and optical absorption", "method": {"name": "r²SCAN by independent particles, moved to HSE06's gap, without excitons, local fields, phonons or spin–orbit coupling", "program": "dft", "known_error": "In our tests on 54 crystals with direct gaps over 1.2 eV, it missed the refractive index measured below the gap by 3% on average, while Abbe numbers were about a quarter too high, and absorption near the edge was often only half the measured."}, "notes": ["The onsets share the error of HSE06's gap. In our tests on eight compounds of Cr, Fe, Co or Ni without moments, HSE06's gap was always wider than the measured one, by 0.5 to 2.3 eV, about as much as it lay above plain r²SCAN's.", "Coordinates of k are in the reciprocal axes of the conventional cell.", "The remaining notes are on the crystal's structure and ground state.", "r²SCAN puts the magnetic metals Cr, Fe and Co too low in energy beside many of their compounds, so this crystal's energy above the hull may be too high."], "caution": "Some of these results are doubtful; see the notes after them.", "structure": {"cell": {"a": 5.252, "c": 13.527}, "sites": [["Co", "9d", 0.5, 0, 0.5], ["In", "3a", 0, 0, 0], ["Sn", "3b", 0, 0, 0.5], ["S", "6c", 0, 0, 0.279]], "relaxed_in": "r²SCAN", "starting_structure": "a calculated one from the Materials Project"}, "values": {"refractive_index_at_long_wavelengths": 5.17, "electronic_permittivity": 26.7, "refractive_index_at_589_nm": 3.29, "refractive_index_at_589_nm_by_polarisation": {"across c": 3.29, "along c": 3.5}, "birefringence_at_long_wavelengths": 1.493, "birefringence_at_589_nm": 0.212, "abbe_number": null, "onset_of_direct_absorption_at_1_per_μm_eV": 0.84, "onset_above_band_gap_eV": 0.12, "onset_of_direct_absorption_at_10_per_μm_eV": 0.96, "direct_absorption_at_589_nm_per_μm": 48, "efficiency_of_an_ideal_solar_cell_0.5_μm_thick_by_direct_absorption_percent": 21.2}, "ground_state": {"method": "r²SCAN", "program": "dft", "energy_above_hull_meV_per_atom": 34, "magnetic_order": "none"}, "notes_on_the_results": {"notes": ["Every transition is moved up by 0.22 eV, which makes the least direct gap 0.83 eV, as in HSE06. The band gap in HSE06 is 0.72 eV, and without phonons nothing is absorbed between the two.", "The transition across r²SCAN's least direct gap, at the zone-boundary point k = (0, 0, 1.5), is weak: its Kane energy 2|p|²/m is 0.93 eV, as a mean over polarisations (1.4 across c and 0.00 along c). That is summed over the 2 transitions within about 0.03 eV of the lowest. The first transition at that point whose mean Kane energy is 1 eV or more lies 0.58 eV higher.", "Some polarisation reaches 1 per μm at 0.83 eV, and at 0.92 eV all of them do, a spread of 0.09 eV. By axis, it is first reached at 0.83 eV across c and 0.92 eV along c.", "Up to 8 eV, the mean ε₂, smoothed, has peaks of 45 at 1.1 eV, 16 at 3.1 eV and 10 at 6.2 eV.", "Light of 589 nm lies above the direct gap, so the index there is the real part of a complex one, which we haven't tested and which can change fast with the wavelength. The mean index rises by 0.2724 from 656 to 486 nm, for an Abbe number of 8.3, which doesn't count, since the crystal absorbs at or near those wavelengths.", "Sunlight (AM1.5G) offers 59.7 mA/cm² above the band gap of 0.72 eV, of which a film 500 nm thick on a mirror, with no reflection at its front, absorbs 52.7. With only the radiative loss of a perfect absorber with that gap, a film's efficiency would be 21.2%.", "Spin–orbit coupling, which is left out, narrows the least direct gap by 0.15 eV, and may move the onsets by as much.", "The remaining notes are on the crystal's structure and ground state.", "In r²SCAN, a gap as narrow as this crystal's is often half the real one, or less."]}, "run_times": {"this_property": ["HSE06 single point with band energies, 2 runs (7 atoms, 5×5×5 k-mesh): 33 s (bands at 5 k-points) and 52 s (bands at 3 k-points) on 16 vCPUs (AMD EPYC).", "HSE06 single point (7 atoms, 5×5×5 k-mesh): 22 s on 16 vCPUs (AMD EPYC).", "r²SCAN single point with independent-particle optics, 2 runs (7 atoms, 7×7×7 k-mesh): 7 s (1 k-point for the optics, 25 empty bands) and 5.1 min (39 empty bands) on 4 vCPUs (AMD EPYC).", "Together these used 49 vCPU-minutes."]}}